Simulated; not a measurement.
{"formula": "AgCuHgSiSe4", "space_group": "I-4", "property": "point defect", "of": {"defect": "Ag on Hg's site"}, "method": {"name": "HSE06 supercell at one k-point, with the atoms held where r²SCAN left them after a search in PBEsol, and corrected for its size", "program": "VASP 6.6.1, with our DFT code for the band gap and the permittivities, our DFT code for the step to the valence-band top, and pydefect 0.10.1 for the correction", "known_error": "This sort of defect wasn't checked systematically, but donors' levels deeper than 0.1 eV were 0.3 eV from measured ones on average, and anion vacancies' 0.5 eV. Any check of this hybrid's levels against measurement, here or in the notes, used r²SCAN's step from the supercell's highest filled level to the valence-band top. None was repeated with the hybrid's own step, which is used here. That step is calculated in our DFT code, and is taken to be the same in VASP."}, "notes": ["Charges from +1 to −3 were calculated, in a supercell of 48 atoms whose images lie 10.8 Å apart. There, at one mean-value k-point, away from Γ, VASP relaxed 13 defect structures with PBEsol, and then, with r²SCAN, the best at each charge that the defect held. A relaxation stops, often at its first step in the second functional, once it is predicted to gain under 4 meV more in the first or 8 meV in the second, and that gain is counted. One that runs out of steps may have up to 50 meV left. The size correction (after Kumagai and Oba) uses a static permittivity of 11.9 to 18.4 by axis, from our DFT code's perturbation theory with r²SCAN. That functional gives this crystal a direct gap of only 0.17 eV, so the permittivity is a rough one, from a coarse k-mesh that avoids the points of high symmetry.", "Where Ag has a partly filled d or f shell, its levels are less sure, since its structures and spins are r²SCAN's, and a hybrid too can misplace such a shell.", "Only the nearest neighbours are listed, so longer bonds may be left out.", "The remaining notes are on the crystal's structure and ground state.", "r²SCAN puts Cu's and Ag's filled d levels too high, so such a compound's gap is typically 0.6 to 1.1 eV too narrow, and can close."], "caution": "Some of these results are doubtful; see the notes after them.", "structure": {"cell": {"a": 5.864, "c": 11.209}, "sites": [["Ag", "2a", 0, 0, 0], ["Cu", "2b", 0, 0, 0.5], ["Hg", "2c", 0, 0.5, 0.25], ["Si", "2d", 0, 0.5, 0.75], ["Se", "8g", 0.2034, 0.2641, 0.6251]], "relaxed_in": "r²SCAN", "starting_structure": "a calculated one from the Open Quantum Materials Database"}, "values": {"host_band_gap_eV": 0.85, "stable_charges": [0, -1], "transition_levels": [{"charges": "0/-1", "above_valence_band_eV": null, "below_conduction_band_eV": null}]}, "ground_state": {"method": "r²SCAN", "program": "our DFT code", "energy_above_hull_meV_per_atom": 8, "magnetic_order": "none"}, "notes_on_the_results": {"notes": ["VASP then ran HSE06 on two of the defect's structures and on the perfect cell, with the atoms held. Those are the states that were stable in r²SCAN or might become so, and the hybrid hasn't tested any other charge. The valence-band top is the perfect cell's highest level, moved by HSE06's own step from its k-point to the true top, and the gap of 0.8 eV is HSE06's by our DFT code. These values leave out spin–orbit coupling, which narrows the ground state's gap by 0.04 eV. The step from the perfect cell's highest filled level to the valence-band top is 0.14 eV, by two HSE06 runs in our DFT code on r²SCAN's structures: the perfect supercell at its one k-point, and the crystal's own cell on a k-mesh. Having only one k-point shifts that level, usually downwards through the exact exchange, and counting the step from it cancels that error.", "A carrier is widely spread in the hybrid. In so small a cell its exchange with itself and the size correction then make its level too deep, so that isn't settled. In our tests such acceptors came out 0.15 to 0.35 eV deeper than measured.", "As the Fermi level rises through the gap, the defect's charge goes from 0 to −1. (0/−1) isn't settled, and came out 0.17 eV above the valence-band top and 0.68 eV below the conduction-band bottom. No positive state was found to be stable in the gap.", "Counting from the valence-band top, the study from r²SCAN's energies, in the same gap, has (0/−1) at 0.04 eV.", "At a charge of −1, it has 4 Se at 2.65 to 2.69 Å, where Hg had 4 Se at 2.72 Å. At a charge of 0, with one unpaired electron and 46% of the atoms' spin on three Cu and four Se, it has 4 Se at 2.67 to 2.70 Å, where Hg had 4 Se at 2.72 Å.", "At a charge of 0 a carrier has a wide orbital, which in so small a cell gains up to 0.11 eV too much by exchange with itself, so it may be bound that much less."]}, "run_times": {"this_property": ["Our DFT code, r²SCAN single point (8 atoms, 4×4×4 k-mesh): 10 s on 4 vCPUs (AMD EPYC).", "Our DFT code, HSE06 single point with band energies, 2 runs (8 atoms, 75 k-points): 58 s (bands at 2 k-points) and 87 s (bands at 3 k-points) on 16 vCPUs (AMD EPYC).", "Our DFT code, HSE06 single point (8 atoms, 75 k-points): 43 s on 16 vCPUs (AMD EPYC).", "Our DFT code, r²SCAN single point with band energies (8 atoms, 5×5×5 k-mesh, bands at 4 k-points): 13 s on 4 vCPUs (AMD EPYC).", "Our DFT code, r²SCAN DFPT permittivity and Born charges with their ground state (8 atoms, 4×4×4 k-mesh): 3.9 min on 16 vCPUs (AMD EPYC).", "Our DFT code, r²SCAN DFPT Γ-point phonons with their ground state (8 atoms, 4×4×4 k-mesh): 9.1 min on 16 vCPUs (AMD EPYC).", "pydefect, finite-size charge corrections, 13 runs: 2 to 3 s each on 4 vCPUs (AMD EPYC), summing to 33 s.", "Our DFT code, HSE06 single point of the perfect supercell for the step to the valence-band top (48 atoms, 1 k-point): 37 s on 16 vCPUs (Intel Xeon).", "Our DFT code, HSE06 single point with band edges for the step to the valence-band top (8 atoms, 125 k-points): 55 s on 16 vCPUs (Intel Xeon).", "Its runs, timed or not, include those on the perfect crystal, and the semilocal search for the defect's structures."]}}